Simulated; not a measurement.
{"material": "monolayer antimonene on Td-MoTe₂", "family": "contacts to monolayer semiconductors", "design": {"channel": "antimonene", "contact": "Td-MoTe2", "face": null}, "system": "monolayer antimonene on Td-MoTe₂", "channel": "antimonene", "contact": "Td-MoTe₂", "contact_structure": "Td, of 1T′ sheets", "contact_face": "(001)", "method": "One unstrained sheet on a slab of the contact, relaxed in r²SCAN+rVV10 by our DFT code, with 0.1 eV of Gaussian smearing, from a structure that the learned potential PET-MAD had chosen and relaxed. The free sheet's HSE06 band edges, with spin–orbit shifts from r²SCAN in VASP, are placed by the electrostatic potential at the sheet's innermost atoms. The values are the cells' weighted mean.", "check_against_measurements": {"summary": "Against published spectra of 18 monolayers on clean conductors (such as those of Bruix et al.), hole barriers were 0.20 eV off (root mean square, and 0.64 at worst), and the change from one channel to another 0.13 eV off, while three monolayer transistors' electron barriers (Xing et al. and Liu et al.) were 0.16 to 0.63 eV under the calculated ones. The change from one contact to another is much less sure: in those spectra it was 0.23 eV off, no better than predicting no change (0.20), and in devices, mostly of thicker flakes that were calculated as one sheet, it was 0.34 eV off against 0.42, a gain that rests on one laboratory's series, with only 5 of 14 large calculated changes measured at half their size or more. One more measured contact gave no result, as its relaxation didn't settle. A later comparison, with one spectrum each of MoSSe, WSSe, PtTe₂, phosphorene, arsenene and PbI₂ (such as that of Sakano et al.), was worse: their hole barriers were 0.38 eV off (0.73 for phosphorene), and a change of channel 0.41 eV, against 0.73 for predicting none. Beyond those, only the dichalcogenides of Mo and W, PtSe₂, InSe and GaSe were compared. The other properties, the metallic compounds and most of the other contacts weren't.", "properties": {"electron barrier": {"bar": "missed, with an error of 0.23 eV in a change of contact in spectra, against 0.20 for predicting no change, though it met the bar in devices and, over all the spectra, for a change of channel", "least_change_taken_as_resolved": "0.45 eV"}, "hole barrier": {"bar": "missed, with an error of 0.23 eV in a change of contact in spectra, against 0.20 for predicting no change, though it met the bar in devices and, over all the spectra, for a change of channel", "least_change_taken_as_resolved": "0.45 eV"}}, "failed": {"a barrier's change between two contacts, against spectra": "an error in a change of 0.23 eV, against a bar of 0.40 and 0.20 for predicting no change, though it beat that against devices"}}, "limits": "This is an ideal, clean and static contact to an undoped sheet, unlike a metal that is evaporated straight onto one. The free sheet's edges are moved rigidly, which leaves out the contact's screening of the gap and the mixing of their states. Barriers read from transistors can be far lower. Only pure Fe, Co and Ni have spin, and no charge density wave is looked for, though a contact's free top layer can relax into one. The sheet can shift one thin slab's work function by up to about 0.3 eV.", "definitions": "The electron barrier is the sheet's conduction edge less the Fermi level, and the hole barrier the Fermi level less its valence edge. The spacing is between the two facing planes of atoms. The work of separation parts the two without letting either relax.", "free_sheet": {"structure": "buckled honeycomb", "lattice_A": [4.071, 4.071], "ionisation_energy_eV": 4.9, "electron_affinity_eV": 3.431}, "values": {"electron_barrier_eV": 1.32, "hole_barrier_eV": 0.15, "work_function_of_slab_underside_eV": 4.805, "vacuum_level_change_on_adding_sheet_eV": -0.04, "rigid_work_of_separation_J_per_m2": 0.227, "spacing_between_outer_planes_A": 3.529}, "cells": [{"contact_thickness": "2 layers", "contact_strains": [0.0094, -0.0342], "area_A2": 43.05, "weight": 0.319, "values": {"electron_barrier_eV": 1.352, "hole_barrier_eV": 0.118, "work_function_of_slab_underside_eV": 4.796, "vacuum_level_change_on_adding_sheet_eV": 0.001, "rigid_work_of_separation_J_per_m2": 0.24, "spacing_between_outer_planes_A": 3.464}, "largest_force_eV_per_A": 0.015, "structure_from_learned_potential": {"cell_A": [[0.0, 7.051, 0.0], [-6.106, -3.525, 0.0], [0.0, 0.0, 30.631]], "symbols": ["Sb", "Sb", "Sb", "Sb", "Sb", "Sb", "Te", "Te", "Te", "Te", "Mo", "Mo", "Mo", "Mo", "Te", "Te", "Te", "Te", "Te", "Te", "Te", "Te", "Mo", "Mo", "Mo", "Mo", "Te", "Te", "Te", "Te"], "positions_A": [[-6.428, 1.828, 21.989], [-4.37, 3.054, 23.563], [-2.333, 1.882, 21.91], [-0.323, 3.006, 23.631], [-4.425, 5.403, 21.908], [-2.384, 6.578, 23.558], [-0.283, 0.025, 18.559], [-0.276, 3.524, 18.57], [-3.298, 5.289, 18.033], [-3.324, 1.768, 18.005], [-0.891, 5.29, 16.612], [-0.907, 1.777, 16.589], [-4.786, 3.558, 16.398], [-4.784, -0.033, 16.402], [-2.374, -0.011, 14.978], [-2.377, 3.542, 14.975], [-5.392, 1.763, 14.448], [-5.415, -1.761, 14.408], [-1.77, 5.288, 11.156], [-1.77, 1.763, 11.156], [-4.853, 3.525, 10.593], [-4.853, 0.0, 10.593], [-1.146, 0.0, 9.179], [-1.146, 3.525, 9.179], [-3.342, -1.763, 8.974], [-3.342, 1.763, 8.974], [-5.739, 1.763, 7.546], [-5.739, -1.763, 7.546], [-2.727, 0.0, 7.0], [-2.727, 3.525, 7.0]]}, "structure_after_dft": {"cell_A": [[0.0, 7.051, 0.0], [-6.106, -3.525, 0.0], [0.0, 0.0, 30.631]], "symbols": ["Sb", "Sb", "Sb", "Sb", "Sb", "Sb", "Te", "Te", "Te", "Te", "Mo", "Mo", "Mo", "Mo", "Te", "Te", "Te", "Te", "Te", "Te", "Te", "Te", "Mo", "Mo", "Mo", "Mo", "Te", "Te", "Te", "Te"], "positions_A": [[-6.436, 1.807, 21.946], [-4.358, 3.0, 23.501], [-2.311, 1.818, 21.893], [-0.3, 2.978, 23.559], [-4.37, 5.368, 21.903], [-2.354, 6.541, 23.552], [0.242, 0.005, 18.45], [0.235, 3.522, 18.45], [-2.77, 5.289, 17.877], [-2.781, 1.762, 17.86], [-0.353, 5.29, 16.495], [-0.358, 1.762, 16.488], [-4.266, 3.532, 16.272], [-4.267, -0.002, 16.273], [-1.847, -0.001, 14.904], [-1.845, 3.53, 14.904], [-4.864, 1.765, 14.313], [-4.866, -1.76, 14.311], [-1.77, 5.288, 11.269], [-1.77, 1.763, 11.269], [-4.853, 3.525, 10.674], [-4.853, 0.0, 10.674], [-1.146, 0.0, 9.309], [-1.146, 3.525, 9.309], [-3.342, -1.763, 9.087], [-3.342, 1.763, 9.087], [-5.739, 1.763, 7.708], [-5.739, -1.763, 7.708], [-2.727, 0.0, 7.132], [-2.727, 3.525, 7.132]]}}, {"contact_thickness": "2 layers", "contact_strains": [0.028, -0.0164], "area_A2": 200.9, "weight": 0.681, "values": {"electron_barrier_eV": 1.305, "hole_barrier_eV": 0.165, "work_function_of_slab_underside_eV": 4.809, "vacuum_level_change_on_adding_sheet_eV": -0.06, "rigid_work_of_separation_J_per_m2": 0.221, "spacing_between_outer_planes_A": 3.56}, "largest_force_eV_per_A": 0.011, "structure_from_learned_potential": {"cell_A": [[-2.035, 10.576, 0.0], [-18.318, -3.525, 0.0], [0.0, 0.0, 30.51]], "symbols": ["Sb", "Sb", "Sb", "Sb", "Sb", "Sb", "Sb", "Sb", "Sb", "Sb", "Sb", "Sb", "Sb", "Sb", "Sb", "Sb", "Sb", "Sb", "Sb", "Sb", "Sb", "Sb", "Sb", "Sb", "Sb", "Sb", "Sb", "Sb", "Te", "Te", "Te", "Te", "Te", "Te", "Te", "Te", "Te", "Te", "Te", "Te", "Te", "Te", "Te", "Te", "Te", "Te", "Mo", "Mo", "Mo", "Mo", "Mo", "Mo", "Mo", "Mo", "Mo", "Mo", "Mo", "Mo", "Mo", "Mo", "Mo", "Mo", "Mo", "Mo", "Te", "Te", "Te", "Te", "Te", "Te", "Te", "Te", "Te", "Te", "Te", "Te", "Te", "Te", "Te", "Te", "Te", "Te", "Te", "Te", "Te", "Te", "Te", "Te", "Te", "Te", "Te", "Te", "Te", "Te", "Te", "Te", "Te", "Te", "Te", "Te", "Mo", "Mo", "Mo", "Mo", "Mo", "Mo", "Mo", "Mo", "Mo", "Mo", "Mo", "Mo", "Mo", "Mo", "Mo", "Mo", "Mo", "Mo", "Te", "Te", "Te", "Te", "Te", "Te", "Te", "Te", "Te", "Te", "Te", "Te", "Te", "Te", "Te", "Te", "Te", "Te"], "positions_A": [[-29.666, 5.208, 21.711], [-27.665, 6.391, 23.401], [-31.703, 8.827, 21.662], [-29.704, 9.933, 23.399], [-25.628, 5.22, 21.752], [-23.512, 6.471, 23.225], [-27.701, 8.723, 21.735], [-25.575, 9.965, 23.214], [-29.738, 12.322, 21.806], [-27.595, 13.43, 23.371], [-21.598, 5.245, 21.477], [-19.506, 6.429, 23.057], [-23.587, 8.777, 21.506], [-21.556, 9.946, 23.18], [-25.688, 12.297, 21.54], [-23.622, 13.486, 23.147], [-17.434, 5.266, 21.438], [-15.551, 6.464, 23.261], [-19.505, 8.848, 21.506], [-17.529, 10.025, 23.223], [-21.548, 12.311, 21.564], [-19.526, 13.549, 23.176], [-13.345, 5.346, 21.805], [-11.351, 6.492, 23.51], [-15.477, 8.824, 21.63], [-13.422, 9.975, 23.274], [-17.475, 12.364, 21.554], [-15.468, 13.471, 23.298], [-13.901, 4.537, 18.293], [-7.766, 5.84, 18.293], [-1.546, 7.044, 18.15], [-13.234, 1.101, 18.295], [-6.949, 2.351, 18.081], [-1.017, 3.373, 18.346], [-12.354, -2.418, 18.096], [-6.488, -1.247, 18.31], [-0.304, -0.035, 18.279], [-11.16, 6.922, 17.658], [-5.07, 8.19, 17.695], [-17.214, 5.886, 17.55], [-10.461, 3.421, 17.692], [-4.326, 4.729, 17.592], [-16.629, 2.192, 17.736], [-9.819, 0.046, 17.698], [-3.73, 1.011, 17.728], [-15.898, -1.236, 17.684], [-13.552, 6.262, 16.291], [-7.527, 7.716, 16.369], [-19.689, 5.537, 16.268], [-12.903, 2.956, 16.33], [-6.79, 4.383, 16.253], [-19.022, 1.602, 16.361], [-12.236, -0.332, 16.284], [-6.082, 0.458, 16.279], [-18.34, -1.7, 16.335], [-15.468, 4.161, 16.143], [-9.326, 5.387, 16.131], [-3.222, 6.894, 16.09], [-14.781, 0.792, 16.101], [-8.608, 2.021, 16.038], [-2.574, 2.995, 16.174], [-14.057, -2.536, 16.06], [-8.061, -1.451, 16.156], [-1.881, -0.38, 16.1], [-11.745, 4.952, 14.728], [-5.647, 6.349, 14.738], [-17.947, 3.791, 14.863], [-11.058, 1.568, 14.705], [-5.023, 2.658, 14.823], [-17.213, 0.312, 14.748], [-10.492, -2.047, 14.861], [-4.301, -0.893, 14.725], [-16.482, -3.084, 14.712], [-15.257, 6.169, 14.236], [-9.155, 7.379, 14.264], [-2.912, 8.64, 14.091], [-14.498, 2.662, 14.146], [-8.338, 3.884, 14.1], [-2.376, 5.02, 14.279], [-13.772, -0.76, 14.091], [-7.731, 0.325, 14.131], [-1.616, 1.501, 14.158], [-12.138, 6.804, 11.108], [-6.032, 7.979, 11.108], [-18.243, 5.629, 11.108], [-11.459, 3.278, 11.108], [-5.353, 4.454, 11.108], [-17.565, 2.103, 11.108], [-10.781, -0.247, 11.108], [-4.675, 0.928, 11.108], [-16.887, -1.422, 11.108], [-14.822, 4.459, 10.496], [-8.716, 5.634, 10.496], [-2.61, 6.809, 10.496], [-14.143, 0.934, 10.496], [-8.037, 2.109, 10.496], [-1.931, 3.284, 10.496], [-13.465, -2.591, 10.496], [-7.359, -1.416, 10.496], [-1.253, -0.241, 10.496], [-12.423, 4.921, 9.16], [-6.317, 6.096, 9.16], [-18.529, 3.746, 9.16], [-11.745, 1.396, 9.16], [-5.639, 2.571, 9.16], [-17.85, 0.22, 9.16], [-11.066, -2.13, 9.16], [-4.96, -0.955, 9.16], [-17.172, -3.305, 9.16], [-10.566, 7.106, 8.946], [-4.46, 8.281, 8.946], [-16.671, 5.931, 8.946], [-9.887, 3.581, 8.946], [-3.781, 4.756, 8.946], [-15.993, 2.406, 8.946], [-9.209, 0.056, 8.946], [-3.103, 1.231, 8.946], [-15.314, -1.119, 8.946], [-14.275, 6.392, 7.579], [-8.169, 7.568, 7.579], [-2.063, 8.743, 7.579], [-13.596, 2.867, 7.579], [-7.49, 4.042, 7.579], [-1.384, 5.217, 7.579], [-12.918, -0.658, 7.579], [-6.812, 0.517, 7.579], [-0.706, 1.692, 7.579], [-10.842, 5.225, 7.0], [-4.736, 6.4, 7.0], [-16.948, 4.05, 7.0], [-10.164, 1.7, 7.0], [-4.058, 2.875, 7.0], [-16.27, 0.525, 7.0], [-9.485, -1.825, 7.0], [-3.379, -0.65, 7.0], [-15.591, -3.0, 7.0]]}, "structure_after_dft": {"cell_A": [[-2.035, 10.576, 0.0], [-18.318, -3.525, 0.0], [0.0, 0.0, 30.51]], "symbols": ["Sb", "Sb", "Sb", "Sb", "Sb", "Sb", "Sb", "Sb", "Sb", "Sb", "Sb", "Sb", "Sb", "Sb", "Sb", "Sb", "Sb", "Sb", "Sb", "Sb", "Sb", "Sb", "Sb", "Sb", "Sb", "Sb", "Sb", "Sb", "Te", "Te", "Te", "Te", "Te", "Te", "Te", "Te", "Te", "Te", "Te", "Te", "Te", "Te", "Te", "Te", "Te", "Te", "Mo", "Mo", "Mo", "Mo", "Mo", "Mo", "Mo", "Mo", "Mo", "Mo", "Mo", "Mo", "Mo", "Mo", "Mo", "Mo", "Mo", "Mo", "Te", "Te", "Te", "Te", "Te", "Te", "Te", "Te", "Te", "Te", "Te", "Te", "Te", "Te", "Te", "Te", "Te", "Te", "Te", "Te", "Te", "Te", "Te", "Te", "Te", "Te", "Te", "Te", "Te", "Te", "Te", "Te", "Te", "Te", "Te", "Te", "Mo", "Mo", "Mo", "Mo", "Mo", "Mo", "Mo", "Mo", "Mo", "Mo", "Mo", "Mo", "Mo", "Mo", "Mo", "Mo", "Mo", "Mo", "Te", "Te", "Te", "Te", "Te", "Te", "Te", "Te", "Te", "Te", "Te", "Te", "Te", "Te", "Te", "Te", "Te", "Te"], "positions_A": [[-29.667, 5.236, 21.805], [-27.652, 6.376, 23.486], [-31.667, 8.808, 21.746], [-29.727, 9.958, 23.498], [-25.634, 5.228, 21.814], [-23.528, 6.466, 23.288], [-27.688, 8.746, 21.905], [-25.559, 9.98, 23.35], [-29.731, 12.303, 21.863], [-27.612, 13.44, 23.409], [-21.606, 5.251, 21.56], [-19.515, 6.438, 23.112], [-23.631, 8.784, 21.614], [-21.549, 9.938, 23.201], [-25.673, 12.281, 21.658], [-23.603, 13.497, 23.214], [-17.438, 5.26, 21.546], [-15.523, 6.445, 23.316], [-19.482, 8.84, 21.561], [-17.551, 10.014, 23.314], [-21.546, 12.316, 21.627], [-19.514, 13.526, 23.229], [-13.346, 5.344, 21.828], [-11.358, 6.477, 23.524], [-15.473, 8.839, 21.759], [-13.411, 9.983, 23.372], [-17.482, 12.32, 21.626], [-15.465, 13.473, 23.3], [-13.862, 4.626, 18.123], [-7.738, 5.833, 18.16], [-1.634, 7.011, 18.165], [-13.173, 1.113, 18.148], [-7.052, 2.317, 18.136], [-0.956, 3.456, 18.166], [-12.463, -2.424, 18.128], [-6.417, -1.215, 18.148], [-0.269, -0.046, 18.16], [-11.174, 6.98, 17.566], [-5.075, 8.173, 17.583], [-17.263, 5.821, 17.536], [-10.49, 3.462, 17.57], [-4.384, 4.642, 17.573], [-16.599, 2.293, 17.561], [-9.814, -0.057, 17.57], [-3.716, 1.108, 17.56], [-15.908, -1.238, 17.565], [-13.589, 6.505, 16.193], [-7.495, 7.707, 16.227], [-19.701, 5.356, 16.222], [-12.912, 2.983, 16.204], [-6.806, 4.191, 16.214], [-19.031, 1.822, 16.239], [-12.235, -0.526, 16.212], [-6.136, 0.652, 16.211], [-18.34, -1.705, 16.22], [-15.446, 4.329, 15.971], [-9.335, 5.512, 16.0], [-3.236, 6.703, 16.014], [-14.769, 0.817, 15.992], [-8.656, 1.993, 15.992], [-2.553, 3.156, 16.008], [-14.078, -2.709, 15.981], [-7.99, -1.534, 15.991], [-1.875, -0.361, 16.006], [-11.752, 5.038, 14.667], [-5.654, 6.238, 14.682], [-17.882, 3.865, 14.677], [-11.076, 1.517, 14.669], [-4.975, 2.705, 14.676], [-17.198, 0.35, 14.684], [-10.406, -2.005, 14.666], [-4.301, -0.825, 14.679], [-16.511, -3.176, 14.675], [-15.188, 6.214, 14.038], [-9.078, 7.391, 14.063], [-2.977, 8.57, 14.069], [-14.504, 2.683, 14.043], [-8.397, 3.871, 14.059], [-2.302, 5.045, 14.08], [-13.828, -0.828, 14.052], [-7.725, 0.342, 14.054], [-1.62, 1.515, 14.067], [-12.138, 6.804, 11.161], [-6.032, 7.979, 11.161], [-18.243, 5.629, 11.161], [-11.459, 3.278, 11.161], [-5.353, 4.454, 11.161], [-17.565, 2.103, 11.161], [-10.781, -0.247, 11.161], [-4.675, 0.928, 11.161], [-16.887, -1.422, 11.161], [-14.822, 4.459, 10.545], [-8.716, 5.634, 10.545], [-2.61, 6.809, 10.545], [-14.143, 0.934, 10.545], [-8.037, 2.109, 10.545], [-1.931, 3.284, 10.545], [-13.465, -2.591, 10.545], [-7.359, -1.416, 10.545], [-1.253, -0.241, 10.545], [-12.423, 4.921, 9.227], [-6.317, 6.096, 9.227], [-18.529, 3.746, 9.227], [-11.745, 1.396, 9.227], [-5.639, 2.571, 9.227], [-17.85, 0.22, 9.227], [-11.066, -2.13, 9.227], [-4.96, -0.955, 9.227], [-17.172, -3.305, 9.227], [-10.566, 7.106, 9.001], [-4.46, 8.281, 9.001], [-16.671, 5.931, 9.001], [-9.887, 3.581, 9.001], [-3.781, 4.756, 9.001], [-15.993, 2.406, 9.001], [-9.209, 0.056, 9.001], [-3.103, 1.231, 9.001], [-15.314, -1.119, 9.001], [-14.275, 6.392, 7.652], [-8.169, 7.568, 7.652], [-2.063, 8.743, 7.652], [-13.596, 2.867, 7.652], [-7.49, 4.042, 7.652], [-1.384, 5.217, 7.652], [-12.918, -0.658, 7.652], [-6.812, 0.517, 7.652], [-0.706, 1.692, 7.652], [-10.842, 5.225, 7.07], [-4.736, 6.4, 7.07], [-16.948, 4.05, 7.07], [-10.164, 1.7, 7.07], [-4.058, 2.875, 7.07], [-16.27, 0.525, 7.07], [-9.485, -1.825, 7.07], [-3.379, -0.65, 7.07], [-15.591, -3.0, 7.07]]}}], "run_times": ["starting structure from the learned potential PET-MAD, 2 runs (30 to 136 atoms): 31 to 81 s each on 16 vCPUs (AMD EPYC).", "r²SCAN+rVV10 relaxation in our DFT code (30 atoms): 377 s on 16 vCPUs (AMD EPYC).", "r²SCAN+rVV10 single point in our DFT code (30 atoms): 75 s on 16 vCPUs (AMD EPYC).", "r²SCAN+rVV10 single points on the whole and its two parts in our DFT code (30 atoms): 101 s on 16 vCPUs (Intel Xeon).", "r²SCAN+rVV10 relaxation in our DFT code (136 atoms): 4,248 s on 60 vCPUs (AMD EPYC).", "r²SCAN+rVV10 single point in our DFT code (136 atoms): 227 s on 60 vCPUs (Intel Xeon).", "r²SCAN+rVV10 single points on the whole and its two parts in our DFT code (136 atoms): 300 s on 60 vCPUs (AMD EPYC)."]}